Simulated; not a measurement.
{"series": "Exchange of hydroxide, oxide or water for C₃H₄O₄, to give Si(IV) with n × malonate, at a net charge of −2", "what_changes": "the number of ligands, n", "about": "These values are gathered from the members' own records, and the series may have further members that aren't given here. A pair of members is compared in the methods that have both. The methods disagree on it if two put it in opposite orders, each by more than any stated margin, and it's otherwise too close to tell if one is within that margin. Signs are counted likewise. A percentage is null where the mean size is within the margin. Agreement between methods doesn't show that they're right.", "quantities": [{"quantity": "log₁₀ K of exchange, with 12 outer waters", "methods_and_checks": ["Single points in def2-TZVPD and SMD water, with any CCSD(T) in a local approximation (DLPNO) and near its basis limit, on B3LYP-D4's structures and vibrations of the lowest forms that a learned potential proposed, at 25 °C. Any CCSD(T) has ωB97M-V's outer waters. All methods share their arrangements, which scatter by about 6 kJ/mol a solute, so small differences between members may be chance. We found too few measured constants of this sort to check it. As a rough guide, this is the check of our binding constants. Against 553 binding constants that were measured, or follow from measured constants, ωB97M-V's values with 12 outer waters were 2.5 powers of ten off on average (50% of their mean size), with a mean error of +1.8."], "members": [{"member": "n = 1", "note": "[SiO₂(OH)₂]²⁻ + C₃H₄O₄ ⇌ [Si(C₃H₂O₄)(OH)₄]²⁻. Its record lists a doubt.", "ωB97M-V": 6.2, "PBE0-D3(BJ)": 3.3, "r²SCAN-D4": 2.6, "CCSD(T)": 5.7}, {"member": "n = 2", "note": "[Si(C₃H₂O₄)(OH)₄]²⁻ + C₃H₄O₄ ⇌ [Si(C₃H₂O₄)₂(OH)₂]²⁻ + 2 H₂O. Its record lists a doubt.", "ωB97M-V": 7.8, "PBE0-D3(BJ)": 6.6, "r²SCAN-D4": 5.9, "CCSD(T)": 7.2}], "agreement": {"margin": 0.5, "all methods": {"on_each_member's_sign": {"agree": 2, "disagree": 0}, "on_each_pair's_order": {"agree": 1, "disagree": 0}}, "PBE0-D3(BJ) against ωB97M-V": {"on_each_member's_sign": {"agree": 2, "disagree": 0}, "on_each_pair's_order": {"agree": 1, "disagree": 0}, "mean_difference": -2.05, "mean_absolute_difference_as_percent_of_the_mean_size": 29.3, "mean_absolute_difference_in_changes_between_members_as_percent_of_their_mean_size": 106.3}, "r²SCAN-D4 against ωB97M-V": {"on_each_member's_sign": {"agree": 2, "disagree": 0}, "on_each_pair's_order": {"agree": 1, "disagree": 0}, "mean_difference": -2.75, "mean_absolute_difference_as_percent_of_the_mean_size": 39.3, "mean_absolute_difference_in_changes_between_members_as_percent_of_their_mean_size": 106.3}, "CCSD(T) against ωB97M-V": {"on_each_member's_sign": {"agree": 2, "disagree": 0}, "on_each_pair's_order": {"agree": 1, "disagree": 0}, "mean_difference": -0.55, "mean_absolute_difference_as_percent_of_the_mean_size": 7.9, "mean_absolute_difference_in_changes_between_members_as_percent_of_their_mean_size": 6.2}}}, {"quantity": "log₁₀ K of exchange, with no outer waters", "methods_and_checks": ["Single points in def2-TZVPD and SMD water, with any CCSD(T) in a local approximation (DLPNO) and near its basis limit, on B3LYP-D4's structures and vibrations of the lowest forms that a learned potential proposed, at 25 °C. Each species' form was chosen by ωB97M-V, allowing for outer waters, and so needn't be its lowest without them, or in another method. We found too few measured constants of this sort to check it. As a rough guide, this is the check of our binding constants. Against 553 binding constants that were measured, or follow from measured constants, ωB97M-V's values with no outer waters were 9.3 powers of ten off on average (185% of their mean size), with a mean error of +9.3."], "members": [{"member": "n = 1", "note": "[SiO₂(OH)₂]²⁻ + C₃H₄O₄ ⇌ [Si(C₃H₂O₄)(OH)₄]²⁻. Its record lists a doubt.", "ωB97M-V": 20.5, "PBE0-D3(BJ)": 21.1, "r²SCAN-D4": 22.1, "LC-ωPBE-D3(BJ)": 20.4, "CCSD(T)": 20.0}, {"member": "n = 2", "note": "[Si(C₃H₂O₄)(OH)₄]²⁻ + C₃H₄O₄ ⇌ [Si(C₃H₂O₄)₂(OH)₂]²⁻ + 2 H₂O. Its record lists a doubt.", "ωB97M-V": 6.6, "PBE0-D3(BJ)": 6.2, "r²SCAN-D4": 5.7, "LC-ωPBE-D3(BJ)": 8.0, "CCSD(T)": 6.0}], "agreement": {"margin": 0.5, "all methods": {"on_each_member's_sign": {"agree": 2, "disagree": 0}, "on_each_pair's_order": {"agree": 1, "disagree": 0}}, "PBE0-D3(BJ) against ωB97M-V": {"on_each_member's_sign": {"agree": 2, "disagree": 0}, "on_each_pair's_order": {"agree": 1, "disagree": 0}, "mean_difference": 0.1, "mean_absolute_difference_as_percent_of_the_mean_size": 3.7, "mean_absolute_difference_in_changes_between_members_as_percent_of_their_mean_size": 7.2}, "r²SCAN-D4 against ωB97M-V": {"on_each_member's_sign": {"agree": 2, "disagree": 0}, "on_each_pair's_order": {"agree": 1, "disagree": 0}, "mean_difference": 0.35, "mean_absolute_difference_as_percent_of_the_mean_size": 9.2, "mean_absolute_difference_in_changes_between_members_as_percent_of_their_mean_size": 18.0}, "LC-ωPBE-D3(BJ) against ωB97M-V": {"on_each_member's_sign": {"agree": 2, "disagree": 0}, "on_each_pair's_order": {"agree": 1, "disagree": 0}, "mean_difference": 0.65, "mean_absolute_difference_as_percent_of_the_mean_size": 5.5, "mean_absolute_difference_in_changes_between_members_as_percent_of_their_mean_size": 10.8}, "CCSD(T) against ωB97M-V": {"on_each_member's_sign": {"agree": 2, "disagree": 0}, "on_each_pair's_order": {"agree": 1, "disagree": 0}, "mean_difference": -0.55, "mean_absolute_difference_as_percent_of_the_mean_size": 4.1, "mean_absolute_difference_in_changes_between_members_as_percent_of_their_mean_size": 0.7}}}, {"quantity": "the product's shortest bond from the centre to that ligand, in Å", "methods_and_checks": ["B3LYP-D4 in C-PCM water, with no outer waters. Each species' form was chosen by ωB97M-V, allowing for outer waters, and so needn't be its lowest without them, or in another method."], "members": [{"member": "n = 1", "note": "In [Si(C₃H₂O₄)(OH)₄]²⁻.", "B3LYP-D4": 2.042}, {"member": "n = 2", "note": "In [Si(C₃H₂O₄)₂(OH)₂]²⁻.", "B3LYP-D4": 1.819}]}]}